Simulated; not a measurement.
{"formula": "ScAg4Zn5", "space_group": "P4/mmm", "property": "relaxed structure and formation energy", "method": {"name": "r²SCAN", "program": "dft", "known_error": "On alloys and other crystals with few anions or none in our tests, it missed measured formation enthalpies by 0.05 eV per atom and volumes by 1.5% on average. Its competing phases and elements may have used any of our builds. Put on one zero, their energies agreed within 0.13 meV per atom in nine of ten, but about one magnetic run in fifty ended in another state."}, "notes": ["A learned potential took the relaxation's first steps, and DFT finished it. No distortion of lower symmetry was looked for, except any that an order of spins or orbitals brings, so the crystal may be unstable against one.", "The hull is built from a list of measured and predicted phases of these elements, in the same method. Most of those were relaxed by a learned potential and then loosely by DFT, which in a few left the potential's cell as it was.", "In our tests the cohesive energies of 22 transition metals missed by 0.4 eV per atom on average, and a compound carries its elements' errors in proportion.", "The states at the Fermi level are averaged over about 0.1 eV.", "A label such as Ag1 counts that element's sites, in the structure's order.", "The formation energy is relative to hcp Sc (ferromagnetic in r²SCAN, unlike the real metal; the moments lower that metal by about 40 meV per Sc atom), fcc Ag and hcp Zn.", "Our list of phases has no other structure of this formula, so none was compared."], "caution": "Some of these results are doubtful; see the notes after them.", "values": {"formation_energy_eV_per_atom": -0.104, "energy_above_hull_meV_per_atom": 64, "cohesive_energy_eV_per_atom": 2.39, "band_gap_eV": 0.0, "states_at_fermi_level_per_eV_per_atom": 0.36, "unenhanced_sommerfeld_coefficient_mJ_per_K2_per_mol_of_atoms": 0.85, "density_g_per_cm3": 8.3, "volume_Å3_per_atom": 16.07, "magnetic_order": "antiferromagnetic", "kind_of_order_is_decided_in_this_method": false, "net_moment_μB_per_formula_unit": 0.0, "dimensions_of_bonding": 3, "is_polar": false, "nearest_neighbours_Å": {"Ag–Zn": 2.71, "Sc–Zn": 2.9}, "neighbours": {"Sc": "8 Zn at 2.90 Å, 4 Sc at 3.14 Å and 2 Ag at 3.42 Å", "Ag1": "8 Zn (4 at 2.71 and 4 at 2.72 Å), 5 Ag at 3.14 Å and 1 Sc at 3.42 Å", "Ag2": "8 Zn (4 at 2.72 and 4 at 2.73 Å) and 6 Ag at 3.14 Å", "Zn1": "8 Ag at 2.72 Å and 6 Zn (4 at 3.14 and 2 at 3.15 Å)", "Zn2": "4 Ag at 2.71 Å, 4 Sc at 2.90 Å and 5 Zn (1 at 3.12 and 4 at 3.14 Å)", "Zn3": "8 Ag (4 at 2.72 and 4 at 2.73 Å) and 6 Zn (1 at 3.12, 4 at 3.14 and 1 at 3.15 Å)"}, "lowest_mixture_of_other_formulas": [{"formula": "Sc3Zn17", "space_group": "Im-3", "share_of_atoms": 0.5, "formation_energy_eV_per_atom": -0.263, "structure_is_from": "the Materials Project"}, {"formula": "Ag", "share_of_atoms": 0.4}, {"formula": "ScZn3", "space_group": "Pnma", "share_of_atoms": 0.1, "formation_energy_eV_per_atom": -0.359, "structure_is_by_analogy": true}], "energy_above_that_mixture_meV_per_atom": 64}, "structure": {"cell": {"a": 3.143, "c": 16.274}, "sites": [["Sc", "1a", 0, 0, 0], ["Ag", "2g", 0, 0, 0.2104], ["Ag", "2g", 0, 0, 0.4035], ["Zn", "1d", 0.5, 0.5, 0.5], ["Zn", "2h", 0.5, 0.5, 0.1148], ["Zn", "2h", 0.5, 0.5, 0.3065]], "relaxed_in": "r²SCAN", "before_relaxation": {"source": "a calculated one from the Alexandria database", "space_group": "P4/mmm", "cell": {"a": 3.165, "c": 16.641}, "sites": [["Sc", "1a", 0, 0, 0], ["Ag", "2g", 0, 0, 0.2088], ["Ag", "2g", 0, 0, 0.4031], ["Zn", "1d", 0.5, 0.5, 0.5], ["Zn", "2h", 0.5, 0.5, 0.1125], ["Zn", "2h", 0.5, 0.5, 0.3058]]}}, "notes_on_the_results": {"notes": ["The magnetic order is undecided, since the lowest states are too close to rank with confidence. DFT often gives a metal weak moments that the real one lacks, so this one's may not be real."]}, "run_times": {"relaxation_and_ground_state": ["The learned potential PET-MAD, first guess at the structure, which DFT may not use (10 atoms): 11 s on 4 vCPUs (Intel Xeon).", "r²SCAN single point, 4 runs (10 atoms): from 9 s (256 k-points, light settings) to 54 s (512 k-points, spin-polarised) on 4 vCPUs (AMD EPYC), summing to 90 s.", "r²SCAN single point, 6 runs (20 atoms, spin-polarised): from 12 s to 39 s (both of those: 128 k-points, light settings) on 16 vCPUs (AMD EPYC), summing to 2.3 min.", "r²SCAN relaxation (10 atoms, 256 k-points, spin-polarised, 9 steps): 23 s on 16 vCPUs (AMD EPYC).", "r²SCAN single point with band energies (20 atoms, 256 k-points, bands at 113 k-points, spin-polarised): 47 s on 16 vCPUs (AMD EPYC).", "Together these used 62 vCPU-minutes."]}}